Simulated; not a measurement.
{"material": "amorphous Hf₆₆Si₃₄ oxide", "family": "amorphous high-κ oxides", "design": {"base": "Hf", "second": "Si", "second_percent": 34, "third": null, "third_percent": 0, "fourth": null, "fourth_percent": 0, "nitrogen": 0}, "nominal_atomic_percent": {"Hf": 22.0, "O": 66.67, "Si": 11.33}, "method": "One cell of this glass, which learned potentials quenched from the melt and DFT then relaxed. One cell's values scatter about the glass's. Springs kept the hot anions from pairing. So fast a quench leaves more disorder than a real glass has, and the composition may really crystallise or unmix. VASP then calculated the cells in r²SCAN+rVV10 at one k-point, without spin. A cell counts as relaxed if no force is over 0.15 eV/Å. A learned potential proposes how the ions follow a strain or a field, and directions in which it slides are pinned. That can leave one cell's modulus a fifth too high. The moduli are Voigt's averages, an upper bound. Neighbours are counted within 1.32 times the cation's usual distance to its three nearest anions, and their means are over the cations. The mean bond length averages each kind of bond's median. The formation energy is from the elements' crystals and molecules, whose runs had their own cutoff and k-meshes, with no correction. The electrons' responses are plain r²SCAN's. The spectrum is of independent electrons on a finer mesh, with the empty bands raised by HSE06's shift. Tauc's line is fitted where α is 30,000 to 200,000 per cm, and no gap is given where it ends well below the cells' lowest transitions. The index is at 633 nm, from ε∞ in a finite field, with that spectrum's dispersion.", "check_against_measurements": {"summary": "Against measurements on dense films and bulk glasses of oxides and oxynitrides, this method's mean error, and its root-mean-square error in a change, were: density 1% low and 5% (45 cases); Young's modulus 18% low and 21% (29 cases); index 1% high and 3% (34 cases); dielectric constant κ 3% low and 37% (76 cases); Tauc gap 13% low and 23% (31 cases, and 1 with no value). Over amorphous materials of all sorts, they were 1% high and 2% for 50 bond lengths, and 1% high and 13% for 53 coordination numbers. No formation energy or thermal conductivity was compared.", "properties": {"density": {"bar": "met", "least_change_taken_as_resolved": "12%"}, "Young's modulus": {"bar": "missed, with an error in a change of 21% (23% among films), against a bar of 11% and 64% for predicting no change", "least_change_taken_as_resolved": "26%"}, "refractive index": {"bar": "missed, with an error in a change of 4.1% among films, against a bar of 3.5% and 19% for predicting no change", "least_change_taken_as_resolved": "7%"}, "dielectric constant κ": {"bar": "missed, with an error in a change of 37% (45% among films), against a bar of 15% and 90% for predicting no change", "least_change_taken_as_resolved": "57%"}, "Tauc gap": {"bar": "missed, with an error in a change of 23%, against a bar of 9% and 39% for predicting no change", "least_change_taken_as_resolved": "26%"}, "mean bond length": {"bar": "missed, with an error in a change of 2.7% among films, against a bar of 2% and 22% for predicting no change", "least_change_taken_as_resolved": "4%"}, "mean coordination number": {"bar": "missed, with an error in a change of 13% (15% among films), against a bar of 10% and 69% for predicting no change", "least_change_taken_as_resolved": "17%"}}}, "atoms_in_the_cell": {"Hf": 22, "O": 66, "Si": 11}, "density_g_per_cm3": 6.667, "youngs_modulus_gpa": 97.866, "mean_coordination": 5.364, "mean_bond_length_angstrom": 1.981, "formation_energy_ev_per_atom": -3.426, "static_dielectric_constant": 11.79, "refractive_index": 1.857, "tauc_gap_ev": 5.976, "bulk_modulus_gpa": 87.819, "shear_modulus_gpa": 37.232, "electronic_dielectric_constant": 3.368, "hse06_gap_between_levels_at_gamma_ev": 5.854, "failures": [], "structure_from_the_learned_potential": {"cubic_cell_side_angstrom": 11.013, "positions_angstrom": {"Hf": [[3.651, 6.086, 10.872], [7.728, 0.411, 2.382], [10.492, 9.894, 6.788], [0.695, 3.916, 0.631], [2.255, 0.322, 1.904], [9.937, 9.804, 0.426], [3.418, 2.555, 10.162], [5.401, 10.233, 11.004], [1.557, 8.774, 4.571], [4.085, 10.579, 8.125], [4.852, 2.267, 2.228], [4.903, 0.162, 4.916], [9.145, 3.303, 3.594], [3.456, 8.276, 2.068], [2.782, 5.232, 3.571], [8.601, 2.627, 0.179], [9.562, 7.219, 2.937], [4.802, 7.688, 5.031], [5.774, 3.966, 4.634], [2.191, 6.684, 7.361], [5.38, 7.2, 8.423], [0.341, 2.257, 8.623]], "O": [[2.421, 9.722, 9.081], [8.747, 10.029, 5.841], [0.718, 6.332, 8.55], [5.694, 5.452, 7.349], [2.652, 4.439, 10.65], [2.55, 2.21, 8.136], [4.887, 3.566, 9.003], [2.464, 7.947, 0.279], [5.172, 8.059, 0.552], [10.8, 0.496, 7.89], [1.382, 2.277, 10.392], [3.711, 0.741, 3.228], [8.808, 5.271, 2.731], [5.55, 5.668, 10.128], [3.079, 4.896, 7.566], [9.895, 8.052, 1.261], [9.641, 10.307, 2.524], [0.227, 3.69, 7.27], [8.255, 8.266, 3.888], [3.298, 0.739, 6.23], [6.513, 8.369, 5.724], [4.648, 5.69, 4.817], [10.683, 3.852, 4.676], [10.048, 3.272, 1.572], [1.457, 4.46, 2.364], [0.193, 10.422, 4.791], [9.305, 6.752, 9.68], [1.989, 2.937, 5.542], [5.38, 8.155, 3.013], [5.057, 3.383, 0.412], [0.276, 8.35, 10.072], [7.17, 2.923, 9.798], [4.025, 7.716, 6.888], [0.632, 1.035, 2.77], [1.566, 5.494, 5.546], [6.191, 4.655, 2.757], [7.232, 7.675, 8.496], [3.948, 3.64, 3.437], [0.131, 7.556, 3.98], [5.504, 10.794, 6.77], [5.948, 0.739, 1.306], [10.079, 3.046, 9.92], [1.213, 8.562, 6.546], [5.747, 1.946, 4.129], [7.709, 2.408, 2.173], [9.261, 1.254, 3.937], [4.485, 0.71, 9.724], [9.684, 8.443, 7.757], [3.746, 10.106, 0.996], [2.872, 7.331, 3.942], [7.457, 4.548, 0.451], [1.919, 9.463, 2.688], [3.579, 6.207, 1.876], [7.334, 6.878, 1.657], [4.516, 3.14, 6.434], [5.177, 9.264, 9.162], [0.239, 5.736, 0.065], [8.795, 0.613, 0.532], [3.403, 6.958, 9.112], [3.771, 9.477, 4.758], [3.192, 1.893, 1.058], [8.685, 9.359, 9.979], [7.708, 3.825, 4.854], [7.043, 9.531, 1.322], [6.801, 10.457, 4.092], [0.999, 10.331, 0.287]], "Si": [[6.117, 4.046, 10.33], [6.343, 8.121, 1.703], [4.572, 4.346, 7.608], [7.618, 9.287, 4.98], [3.038, 2.283, 6.563], [8.687, 8.086, 8.966], [10.897, 6.724, 9.869], [7.378, 5.264, 1.899], [1.705, 9.118, 10.38], [10.49, 0.248, 3.559], [0.79, 4.048, 5.803]]}}, "structure_relaxed_by_dft": {"cubic_cell_side_angstrom": 10.964, "positions_angstrom": {"Hf": [[3.636, 6.04, 10.814], [7.695, 0.395, 2.37], [10.461, 9.844, 6.776], [0.689, 3.862, 0.63], [2.274, 0.368, 1.886], [9.886, 9.751, 0.419], [3.417, 2.534, 10.114], [5.385, 10.199, 10.93], [1.576, 8.771, 4.55], [4.061, 10.515, 8.051], [4.907, 2.324, 2.213], [4.908, 0.175, 4.873], [9.093, 3.285, 3.591], [3.427, 8.246, 2.04], [2.774, 5.209, 3.56], [8.571, 2.616, 0.182], [9.545, 7.143, 2.932], [4.762, 7.66, 4.991], [5.745, 3.949, 4.678], [2.156, 6.684, 7.348], [5.354, 7.178, 8.353], [0.354, 2.247, 8.607]], "O": [[2.393, 9.664, 9.022], [8.712, 9.97, 5.834], [0.707, 6.299, 8.562], [5.665, 5.415, 7.25], [2.609, 4.411, 10.573], [2.516, 2.207, 8.097], [4.876, 3.545, 8.945], [2.438, 7.896, 0.268], [5.147, 8.026, 0.531], [10.765, 0.487, 7.899], [1.395, 2.197, 10.383], [3.75, 0.737, 3.194], [8.747, 5.221, 2.725], [5.545, 5.666, 10.032], [3.046, 4.877, 7.533], [9.811, 8.004, 1.26], [9.607, 10.262, 2.51], [0.222, 3.686, 7.259], [8.244, 8.201, 3.881], [3.267, 0.721, 6.192], [6.48, 8.301, 5.703], [4.618, 5.673, 4.767], [10.616, 3.869, 4.662], [9.993, 3.243, 1.599], [1.457, 4.416, 2.359], [0.194, 10.391, 4.787], [9.232, 6.7, 9.666], [1.953, 2.926, 5.499], [5.343, 8.15, 2.994], [5.046, 3.415, 0.383], [0.24, 8.321, 10.066], [7.169, 2.919, 9.717], [3.981, 7.706, 6.849], [0.647, 1.057, 2.78], [1.556, 5.494, 5.538], [6.139, 4.545, 2.732], [7.211, 7.621, 8.392], [3.926, 3.602, 3.46], [0.175, 7.516, 3.936], [5.501, 10.745, 6.732], [5.924, 0.739, 1.279], [10.085, 3.086, 9.928], [1.209, 8.534, 6.528], [5.768, 1.944, 4.133], [7.635, 2.402, 2.151], [9.199, 1.242, 3.924], [4.46, 0.699, 9.658], [9.676, 8.385, 7.744], [3.718, 10.069, 0.96], [2.864, 7.311, 3.908], [7.429, 4.532, 0.435], [1.92, 9.462, 2.676], [3.563, 6.168, 1.858], [7.263, 6.822, 1.668], [4.475, 3.108, 6.398], [5.157, 9.211, 9.097], [0.224, 5.714, 0.137], [8.768, 0.614, 0.522], [3.386, 6.931, 9.068], [3.735, 9.448, 4.753], [3.23, 1.942, 1.069], [8.597, 9.303, 9.944], [7.676, 3.854, 4.857], [7.036, 9.492, 1.32], [6.778, 10.384, 4.066], [0.999, 10.299, 0.296]], "Si": [[6.115, 4.047, 10.242], [6.316, 8.094, 1.691], [4.535, 4.329, 7.561], [7.594, 9.221, 4.969], [2.994, 2.264, 6.52], [8.641, 8.035, 8.924], [10.824, 6.682, 9.877], [7.324, 5.214, 1.897], [1.685, 9.084, 10.337], [10.449, 0.255, 3.548], [0.771, 4.053, 5.79]]}}, "run_times": ["melt and quench on the learned potential PET-MAD-S 1.6 (with VASP's single points, to correct its pressure), 6 runs (99 to 102 atoms): 6,690 to 8,865 s each on 4 vCPUs (AMD EPYC).", "r²SCAN+rVV10 relaxation in VASP, 6 runs (99 to 102 atoms): 327 to 824 s each on 16 vCPUs (AMD EPYC, Intel Xeon).", "r²SCAN response to a field in VASP, 4 runs (99 to 102 atoms): 761 to 1,850 s each on 16 vCPUs (AMD EPYC, Intel Xeon).", "r²SCAN+rVV10 force constants in VASP, 4 runs (99 to 102 atoms): 438 to 1,171 s each on 16 vCPUs (AMD EPYC, Intel Xeon).", "r²SCAN+rVV10 elastic constants in VASP, 5 runs (99 to 102 atoms): 766 to 1,408 s each on 16 vCPUs (AMD EPYC, Intel Xeon).", "HSE06 levels in VASP, 4 runs (99 to 102 atoms): 138 to 237 s each on 16 vCPUs (AMD EPYC, Intel Xeon).", "r²SCAN optical spectrum in VASP, 4 runs (99 to 102 atoms): 453 to 744 s each on 16 vCPUs (AMD EPYC, Intel Xeon).", "r²SCAN+rVV10 elastic constants in VASP, with no result: 1,277 s on 16 vCPUs (AMD EPYC)."]}